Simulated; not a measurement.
{"formula": "YMoO3", "space_group": "Pnma", "property": "electric field gradients and quadrupole couplings", "method": {"name": "r²SCAN+U (U = 2.7 eV on Mo)", "program": "dft", "known_error": "In our tests on 74 crystals, none a known magnet or with a U, 83 quadrupole couplings lay typically 10% from the measured ones, but small ones can be far off, and in four salts with nearly degenerate d orbitals Fe's Mössbauer splittings were mostly 1.6 to 3 times too large."}, "notes": ["The gradients are for atoms at rest. Vzz is the tensor's principal value of largest size. A coupling is the size of eQVzz/h, for the isotope's tabulated quadrupole moment Q (Stone, IAEA, INDC(NDS)-0833, 2021). A site's number counts its element's sites in the structure's order.", "The gradients are those of the magnetic state, whose order, uneven filling of the orbitals or slight distortion can give a site a gradient or an asymmetry that the structure's symmetry forbids. Where it makes a site's atoms differ, the largest is given. An NQR line leaves out the hyperfine field of that order, which would split it.", "The remaining notes are on the crystal's structure and ground state.", "The gap in r²SCAN+U may be too narrow, but a U on Mo or W can also open a gap in a crystal that is really a metal.", "r²SCAN+U can choose the wrong magnetic order, or give one to a crystal that really has none."], "caution": "The crystal's structure or ground state is in some doubt; see the notes after the results.", "values": {"sites": {"Y": {"Vzz_1e21_V_per_m2": -10.3, "asymmetry": 0.58}, "Mo": {"Vzz_1e21_V_per_m2": 2.26, "asymmetry": 0.16, "isotope": "95Mo", "quadrupole_coupling_size_MHz": 1.2, "highest_NQR_line_MHz": 0.359}, "O1": {"Vzz_1e21_V_per_m2": 4.12, "asymmetry": 0.33, "Vzz_axis": "along b", "isotope": "17O", "quadrupole_coupling_size_MHz": 2.55, "highest_NQR_line_MHz": 0.75}, "O2": {"Vzz_1e21_V_per_m2": 4.03, "asymmetry": 0.61, "Vzz_axis": "at 19° to its shortest bond (to Mo)", "isotope": "17O", "quadrupole_coupling_size_MHz": 2.49, "highest_NQR_line_MHz": 0.703}}}, "structure": {"cell": {"a": 5.802, "b": 7.851, "c": 5.432}, "sites": [["Y", "4c", 0.0679, 0.25, 0.4791], ["Mo", "4a", 0, 0, 0], ["O", "4c", 0.4348, 0.25, 0.6371], ["O", "8d", 0.1915, 0.5669, 0.6839]], "relaxed_in": "r²SCAN+U (U = 2.7 eV on Mo)", "starting_structure": "a calculated one from the Alexandria database"}, "ground_state": {"method": "r²SCAN+U", "program": "dft", "energy_above_hull_meV_per_atom": 0, "magnetic_order": "antiferromagnetic"}, "notes_on_the_results": {"notes": ["By Löwdin's projections, O1's p orbital along the axis of Vzz holds 1.62 electrons, and the two across it 1.71 each on average; O2's p orbital along the axis of Vzz holds 1.62 electrons, and the two across it 1.71 each on average. These counts move charge from anions to cations, so they compare only between sites with like neighbours, and to about 0.03 electron. In our tests an imbalance of under 0.2 electron followed the gradient poorly.", "The remaining notes are on the crystal's structure and ground state.", "Learned potentials relaxed some other structures of this formula and put them higher, and DFT didn't calculate them, so one may still be lower."]}, "run_times": {"this_property": ["r²SCAN+U single point with electric field gradients (20 atoms, 160 k-points, spin-polarised): 31 s on 16 vCPUs (AMD EPYC).", "r²SCAN+U single point (20 atoms, 160 k-points, spin-polarised): 31 s on 16 vCPUs (AMD EPYC).", "Together these used 17 vCPU-minutes."]}}